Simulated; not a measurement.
{"formula": "BaZr4(AsO4)6", "space_group": "R-3", "property": "electric field gradients and quadrupole couplings", "method": {"name": "r²SCAN", "program": "dft", "known_error": "In our tests on 74 crystals, 83 quadrupole couplings of various elements lay typically 10% from the measured ones, and within 25% four times in five, though small ones can be far off."}, "notes": ["The gradients are for atoms at rest. Vzz is the tensor's principal value of largest size. A coupling is the size of eQVzz/h, for the isotope's tabulated quadrupole moment Q (Stone, IAEA, INDC(NDS)-0833, 2021). A site's number counts its element's sites in the structure's order.", "The remaining notes are on the crystal's structure and ground state.", "The gap in r²SCAN is typically 20 to 30% too narrow, by our tests."], "values": {"sites": {"Ba": {"Vzz_1e21_V_per_m2": -23.2, "asymmetry": 0.0, "isotope": "137Ba", "quadrupole_coupling_size_MHz": 132, "highest_NQR_line_MHz": 66.1}, "Zr1": {"Vzz_1e21_V_per_m2": -4.04, "asymmetry": 0.0, "isotope": "91Zr", "quadrupole_coupling_size_MHz": 17.2, "highest_NQR_line_MHz": 5.15}, "Zr2": {"Vzz_1e21_V_per_m2": 1.04, "asymmetry": 0.0, "isotope": "91Zr", "quadrupole_coupling_size_MHz": 4.41, "highest_NQR_line_MHz": 1.32}, "As": {"Vzz_1e21_V_per_m2": 1.72, "asymmetry": 0.53, "Vzz_axis": "at 51° to its shortest bond (to O)", "isotope": "75As", "quadrupole_coupling_size_MHz": 12.9, "highest_NQR_line_MHz": 6.76}, "O1": {"Vzz_1e21_V_per_m2": 12.5, "asymmetry": 0.18, "isotope": "17O", "quadrupole_coupling_size_MHz": 7.74, "highest_NQR_line_MHz": 2.31}, "O2": {"Vzz_1e21_V_per_m2": 12.7, "asymmetry": 0.08, "isotope": "17O", "quadrupole_coupling_size_MHz": 7.85, "highest_NQR_line_MHz": 2.35}, "O3": {"Vzz_1e21_V_per_m2": 12.9, "asymmetry": 0.04, "isotope": "17O", "quadrupole_coupling_size_MHz": 8.02, "highest_NQR_line_MHz": 2.4}, "O4": {"Vzz_1e21_V_per_m2": 12.8, "asymmetry": 0.14, "isotope": "17O", "quadrupole_coupling_size_MHz": 7.92, "highest_NQR_line_MHz": 2.37}}}, "structure": {"cell": {"a": 8.923, "c": 24.765}, "sites": [["Ba", "3a", 0, 0, 0], ["Zr", "6c", 0, 0, 0.1481], ["Zr", "6c", 0, 0, 0.3527], ["As", "18f", 0.0036, 0.2845, 0.7484], ["O", "18f", 0.0151, 0.1854, 0.0906], ["O", "18f", 0.0167, 0.8193, 0.1934], ["O", "18f", 0.0736, 0.2184, 0.3978], ["O", "18f", 0.0856, 0.2192, 0.6984]], "relaxed_in": "r²SCAN", "starting_structure": "a guess, made by putting other elements into another crystal's structure, and relaxing or resizing it with learned potentials"}, "ground_state": {"method": "r²SCAN", "program": "dft", "energy_above_hull_meV_per_atom": 0, "magnetic_order": "none"}, "notes_on_the_results": {"notes": ["By Löwdin's projections, As's p orbital along the axis of Vzz holds 0.65 electrons, and the two across it 0.65 each on average. These counts move charge from anions to cations, so they compare only between sites with like neighbours, and to about 0.03 electron. In our tests an imbalance of under 0.2 electron followed the gradient poorly."]}, "run_times": {"this_property": ["r²SCAN single point with electric field gradients (35 atoms, 81 k-points): 17 s on 16 vCPUs (AMD EPYC).", "r²SCAN single point (35 atoms, 81 k-points): 20 s on 16 vCPUs (AMD EPYC).", "Together these used 9.9 vCPU-minutes."]}}